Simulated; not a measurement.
{"fragment": "NH2", "formula": "H2N", "covered_by": "O*, 12 in the cell, or 8.9 a nm²", "face": "Ru(10-15)", "about": "Part of a network of reactions for the thermal atomic layer deposition of Ru on itself. The slab was cut from the crystal at rev-vdW-DF2's lattice (a = 2.711, c = 4.276 Å), and is 7.2 Å thick, with its lowest 50% of atoms held. It has narrow (0001) terraces, between steps of both close-packed sorts. In rev-vdW-DF2's tests of this slab with Cl, CO and an adatom, a finer k-mesh than the energies' moved an energy of adsorption by up to 0.01 eV (0.6%), a wider cell (where the site was the same) by 0.01 eV (0.6%), and more held layers by 0.13 eV (7.0%), where the percentages are of those energies' mean size.", "method": "Plane-wave PAW DFT in our DFT code. rev-vdW-DF2 made the structures and vibrations, from starts that learned potentials proposed, and r²SCAN+rVV10, optB88-vdW and RPBE are single points on those structures. optB88-vdW is close kin to rev-vdW-DF2, so their agreement shows little. RPBE has no dispersion, so it binds large fragments too weakly, to the slab and to each other. A star marks what is adsorbed. Energies are electronic, with no zero-point energy unless they say so. PET-MAD ran with D3 dispersion. The slab is Ru80, with its lowest 40 atoms held, in a cell of 1.35 nm² by 22.5 Å, with a dipole correction. Its k-mesh is 2×2 shifted for structures and 3×3 for energies, which are extrapolated from a Gaussian smearing of 0.2 eV. Each energy had a search for lower electronic states. rev-vdW-DF2's also tested for a magnet, and the other methods have spin only where it found one. In a bond or a structure the slab's atoms are marked (s) and the layer's (l), and z is from the slab's highest atom under the layer alone. Atoms count as bonded within 1.22 times the sum of their covalent radii plus 0.1 Å, and hollows of different stacking aren't told apart. Wavenumbers are with the slab held still, so by the reduced mass the stretch of a bond to one of its atoms is too low, by up to about half where that atom is much the lighter. The layer is held still too, so the stretch of a heavy atom's bond to one of its light atoms can be several times too low. The layer's copies are spectators, and whatever the equation names is added to them. Every structure has that same count, which stay whole on the slab but are arranged anew, and its energy is taken against the layer alone, as its own search arranged it, which needn't be the lowest way. What is added can squeeze the spectators into the rest of a small cell, which can cost more than on a wide face at this coverage. Only a metal atom that is added, bare or in a complex, may bond to spectators, and not if one of its ligands is their like. Any other bond to one counts as another species, and so as another step. Whether such a layer would form, or last at a process's temperature, isn't tested here.", "the_layer_alone_in_rev-vdW-DF2": {"copies_by_their_bonds": {"O to 3 Ru": 8, "O to 2 Ru": 4}}, "known_errors": ["Against 9 binding energies of H, O and small molecules on Ru, Rh and Ir, derived from measurements, the mean absolute error was 0.33 eV (29% of the mean size) in rev-vdW-DF2, 0.49 (43%) in r²SCAN+rVV10, 0.33 (29%) in optB88-vdW and 0.29 (25%) in RPBE. In rev-vdW-DF2, all of them were too strong. RPBE's error is mostly that of NH₃ and two alkanes, which it binds too weakly or not at all. In rev-vdW-DF2, 7 differences between them of over 0.2 eV (0.61 on average) were 25% off, and 100% had the right sign. So rev-vdW-DF2 missed our pass mark (0.2 eV and 25%, with differences under 50% off and 85% right in sign). Trends between faces are barely tested. No measured case had a halogen, a precursor or a large ligand, or was on Mo or a compound.", "That check is of clean faces. Among spectators only two values were checked, water's binding among O on Ru and CO's barrier to burning among O on Rh (with 0.44 of a layer, against the measured 0.5), and the mean absolute error was 0.18 eV (20% of the mean size) in rev-vdW-DF2, 0.33 (37%) in r²SCAN+rVV10, 0.18 (21%) in optB88-vdW and 0.27 (30%) in RPBE. These are too few for a pass.", "A lower arrangement may exist. A fragment that is no step's reactant has seldom had such a start.", "Of 161 random states and tops on covered faces, a search twice as long from another seed found one lower by over 0.1 eV for 29 (18%), by 1.12 eV at most, and only a higher one for 25. It found one for 1 of the 2 that had none.", "In 14 random cases with no spin in the narrower cells, VASP's r²SCAN+rVV10 gave the saddles' heights over their two ends within 0.008 eV of this program's on average (1.0% of their mean size), and 0.04 eV at worst."], "search": "The learned potential PET-MAD relaxed 64 starts, and then 32 changes to the lowest. Some were set aside, as it bonded to a spectator (9 starts). Another learned potential relaxed the lowest again. DFT relaxed 4 of the proposed structures.", "reaction": "NH3(g) → NH2* + 0.5 H2(g)", "its_energy_eV": {"covered": {"rev-vdW-DF2": -0.77, "r²SCAN+rVV10": -0.57, "optB88-vdW": -0.88, "RPBE": -0.51, "range": "0.37 eV, 54% of their mean size (0.31 eV without RPBE)", "signs": "agree"}, "clean": {"rev-vdW-DF2": -1.28, "r²SCAN+rVV10": -1.37, "optB88-vdW": -1.29, "RPBE": -0.83}}, "rise_from_the_clean_face_eV": {"rev-vdW-DF2": 0.51, "r²SCAN+rVV10": 0.8, "optB88-vdW": 0.4, "RPBE": 0.32, "range": "0.48 eV, 95% of their mean size (0.40 eV without RPBE)", "signs": "agree"}, "in_rev-vdW-DF2": {"bonded": "N to 2 Ru", "bonded_on_the_clean_face": "N to 2 Ru", "bonds_to_the_slab_Å": {"N1–Ru(s)": [2.08, 2.08]}, "own_bonds_Å": {"N1–H2": 1.02, "N1–H3": 1.03}, "bader_charge_e": -0.22, "bader_charges_e": {"N1": -1.02, "H2": 0.4, "H3": 0.41}, "work_function_eV": {"the_layer_alone": 6.38, "with_it": 6.23}, "wavenumbers_cm-1": "126 325 527 686 709 774 1496 3329 3432", "to_the_nearest_spectators_Å": ["H3–O(l) 2.44", "N1–O(l) 3.13", "N1–O(l) 3.15"], "structure_Å": "N1 0.00 0.00 1.37; H2 0.54 0.05 2.24; H3 -0.99 -0.15 1.58; Ru(s) 0.48 1.30 -0.17; Ru(s) 0.70 -1.22 -0.17; O(l) -2.51 -1.53 0.25; O(l) 1.86 -2.46 0.84; O(l) 1.31 2.81 0.83"}, "run_times": ["a search for a fragment's layers with the learned potential PET-MAD (112 atoms): 3,385 s on 16 vCPUs (AMD EPYC).", "anneals by molecular dynamics, and relaxations with a learned potential, and not DFT (92 atoms): 122 s on one shared H100.", "relaxations with a learned potential, and not DFT, 2 runs (92 to 95 atoms): 1 to 2 s each on one shared H100.", "rev-vdW-DF2 relaxation of a slab in our DFT code, 9 runs (92 to 95 atoms): 61 to 225 s each on 16 vCPUs (AMD EPYC, Intel Xeon).", "rev-vdW-DF2 single point on a slab in our DFT code, with a search for lower electronic states, 3 runs (92 to 95 atoms): 49 to 1,303 s each on 16 vCPUs (AMD EPYC, Intel Xeon).", "a search for a fragment's poses with the learned potential PET-MAD (83 atoms): 108 s on 16 vCPUs (Intel Xeon).", "a search for a fragment's poses among spectators with the learned potential PET-MAD (95 atoms): 220 s on 16 vCPUs (Intel Xeon).", "r²SCAN+rVV10 single point on a slab in our DFT code, with a search for lower electronic states, 2 runs (92 to 95 atoms): 226 to 301 s each on 16 vCPUs (AMD EPYC).", "optB88-vdW single point on a slab in our DFT code, with a search for lower electronic states, 2 runs (92 to 95 atoms): 79 to 114 s each on 16 vCPUs (AMD EPYC).", "RPBE single point on a slab in our DFT code, with a search for lower electronic states, 2 runs (92 to 95 atoms): 53 to 83 s each on 16 vCPUs (AMD EPYC).", "rev-vdW-DF2 force constants of an adsorbate by finite differences in our DFT code (95 atoms): 453 s on 16 vCPUs (AMD EPYC)."]}